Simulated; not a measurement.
{"formula": "TmNi4B", "space_group": "P6/mmm", "property": "Bader charges", "method": {"name": "r²SCAN, with Bader's analysis of the density", "program": "our DFT code", "known_error": "In our tests on ten compounds of lanthanides with 4f in the core, our DFT code's charge on the lanthanide was 0.03 to 0.08 e higher than VASP's, and no other element's differed by more."}, "notes": ["Sites are numbered by element in the order of the structure's list, and are given only where an element's atoms differ by 0.05 e or more.", "A Bader charge is not an oxidation state: in a salt it's usually smaller, and in an alloy it also counts how the atoms share the space.", "Our own script averages the atoms' charges, and gives any maximum of the density on a bond between two like atoms of a non-metal or metalloid to those atoms.", "Electrons between the atoms, as in an electride, count as an atom's unless the density has a maximum there.", "The remaining notes are on the crystal's structure and ground state.", "Tm is calculated as trivalent, with its 4f electrons held in the core, so their moment and levels are left out. Its PAW file is pslibrary's, regenerated with an added f projector that was set by agreement with VASP."], "structure": {"cell": {"a": 4.892, "c": 6.875}, "sites": [["Tm", "1a", 0, 0, 0], ["Tm", "1b", 0, 0, 0.5], ["Ni", "2c", "1/3", "2/3", 0], ["Ni", "6i", 0.5, 0, 0.2909], ["B", "2d", "1/3", "2/3", 0.5]], "relaxed_in": "r²SCAN", "starting_structure": "a measured one from the Crystallography Open Database"}, "values": {"mean_charges_e": {"Tm": 1.64, "Ni": -0.33, "B": -0.32}, "charges_of_unlike_sites_e": {"Ni1": -0.38, "Ni2": -0.31}, "mean_basin_volumes_Å3": {"Tm": 14.0, "Ni": 12.4, "B": 7.6}}, "ground_state": {"method": "r²SCAN", "program": "our DFT code", "energy_above_hull_meV_per_atom": 0, "magnetic_order_without_4f_moments": "none"}, "run_times": {"this_property": ["Our DFT code, r²SCAN single point with Bader charges (12 atoms, 700 k-points): 64 s on 4 vCPUs (AMD EPYC)."]}}